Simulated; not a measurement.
{"formula": "TeSe2", "space_group": "R-3m", "property": "Seebeck coefficient against doping and temperature", "of": {"carriers": "electrons"}, "method": {"name": "Boltzmann equation at a constant relaxation time, on HSE06's bands with spin–orbit coupling, as our own script fitted them to its levels and r²SCAN's", "program": "The DFT code and BoltzTraP2 26.3.1", "known_error": "In our tests on five undoped semimetals at 300 K, it had the wrong sign in two, and missed the measured coefficients by 8 to 79 μV/K, while it gave another, Fe₂VAl, a false gap of about 1 eV. In later tests with the DFT code on ScAs and WSi₂, whose bands overlap by over 1 eV, it had the right signs, and missed their small coefficients by up to 7 μV/K. In our tests on 16 doped crystals with gaps under 1 eV in r²SCAN, it missed 66 measured coefficients by 20 μV/K in the median, and nine in ten by under 70."}, "notes": ["The undoped values hang on the gap, and the coefficient above all on the assumption that electrons and holes have the same relaxation time. At 300 K they hold only for a perfect crystal, since a real one's defects can outnumber so few carriers.", "Each mass is that of one parabolic band with as many electrons and the same conductivity or Seebeck coefficient. Those are of the electrons alone, and count the undoped crystal's own among them.", "The values without an axis are for grains of all orientations side by side.", "While one sign of carrier conducts, the coefficient depends on how the relaxation time changes with energy, and not on its length. The second set of values has scattering in proportion to the density of states, which in doped crystals missed measurements by more, nearly always falling short, and sometimes had the wrong sign.", "Doping only moves the Fermi level in the static crystal's bands, which is crude at 10²¹ per cm³. Phonon drag and polarons are left out, and whether the crystal can be so doped or so heated isn't calculated.", "The remaining notes are on the crystal's structure and ground state.", "The ground state's two gaps alone don't show whether spin–orbit coupling has inverted the bands.", "With spin–orbit coupling a gap in r²SCAN+rVV10 is usually too narrow, unless the bands are inverted, so it needn't be nearer the real one than the gap without."], "caution": "Some of these results are doubtful; see the notes after them.", "values": {"net_doping_per_cm3": [1e+18, 1e+19, 1e+20, 1e+21], "seebeck_coefficient_microvolt_per_K": {"300 K": [-200, -73, -33, null], "600 K": [-124, -134, -82, null], "900 K": [-44, -109, -128, null]}, "seebeck_coefficient_with_scattering_by_density_of_states_microvolt_per_K": {"300 K": [-141, -27, 14, null], "600 K": [-156, -65, 19, null], "900 K": [-108, -81, 8, null]}, "seebeck_coefficient_by_axis_microvolt_per_K": {"a": {"300 K": [-205, -76, -35, null], "600 K": [-142, -140, -84, null], "900 K": [-66, -124, -129, null]}, "c": {"300 K": [-186, -60, -23, null], "600 K": [-60, -108, -73, null], "900 K": [45, -42, -118, null]}}, "conductivity_over_relaxation_time_1e18_per_ohm_m_s": {"300 K": [0.26, 2.0, 11, null], "600 K": [0.57, 1.9, 10, null], "900 K": [1.9, 2.4, 10, null]}, "conductivity_over_relaxation_time_by_axis_1e18_per_ohm_m_s": {"a": {"300 K": [0.3, 2.5, 14, null], "600 K": [0.67, 2.3, 14, null], "900 K": [2.3, 3.0, 13, null]}, "c": {"300 K": [0.18, 1.2, 3.8, null], "600 K": [0.37, 1.0, 4.0, null], "900 K": [1.1, 1.3, 3.9, null]}}, "undoped_seebeck_coefficient_microvolt_per_K": {"300 K": -258, "600 K": -83, "900 K": -34}, "undoped_seebeck_coefficient_with_scattering_by_density_of_states_microvolt_per_K": {"300 K": -383, "600 K": -174, "900 K": -111}, "undoped_seebeck_coefficient_by_axis_microvolt_per_K": {"a": {"300 K": -318, "600 K": -106, "900 K": -56}, "c": {"300 K": -108, "600 K": -5, "900 K": 58}}, "undoped_conductivity_over_relaxation_time_1e18_per_ohm_m_s": {"300 K": 0.015, "600 K": 0.49, "900 K": 1.9}, "undoped_conductivity_over_relaxation_time_by_axis_1e18_per_ohm_m_s": {"a": {"300 K": 0.016, "600 K": 0.57, "900 K": 2.3}, "c": {"300 K": 0.013, "600 K": 0.33, "900 K": 1.1}}, "undoped_carriers_of_each_sign_per_cm3": {"300 K": 4.8e+16, "600 K": 1.9e+18, "900 K": 9.3e+18}, "fermi_level_above_the_conduction_band_bottom_eV": {"300 K": [0.02, 0.14, 0.43, null], "600 K": [0.01, 0.12, 0.4, null], "900 K": [0.07, 0.11, 0.36, null]}, "conductivity_mass_in_electron_masses": {"300 K": [0.11, 0.14, 0.27, null], "600 K": [0.14, 0.15, 0.27, null], "900 K": [0.18, 0.19, 0.28, null]}, "seebeck_mass_in_electron_masses": {"300 K": [0.097, 0.12, 0.24, null], "600 K": [0.11, 0.13, 0.31, null], "900 K": [0.16, 0.17, 0.36, null]}, "highest_power_factor_over_relaxation_time_1e10_W_per_m_K2_s": {"300 K": 3.4, "600 K": 15, "900 K": 29}, "doping_at_that_power_factor_per_cm3": {"300 K": 2e+20, "600 K": 2e+20, "900 K": 3e+20}, "seebeck_coefficient_at_that_power_factor_microvolt_per_K": {"300 K": -48, "600 K": -92, "900 K": -118}, "with_a_coefficient_of_at_least_100_microvolt_per_K": {"highest_power_factor_over_relaxation_time_1e10_W_per_m_K2_s": {"300 K": 1.2, "600 K": 3.6}, "doping_at_that_power_factor_per_cm3": {"300 K": 3e+18, "600 K": 2e+19}, "seebeck_coefficient_at_that_power_factor_microvolt_per_K": {"300 K": -122, "600 K": -101}}, "gap_of_these_bands_eV": 0.24}, "structure": {"cell": {"a": 3.937, "c": 18.792}, "sites": [["Te", "3a", 0, 0, 0], ["Se", "6c", 0, 0, 0.2448]], "relaxed_in": "r²SCAN+rVV10", "starting_structure": "a calculated one from the Alexandria database"}, "ground_state": {"method": "r²SCAN+rVV10", "program": "dft", "energy_above_hull_meV_per_atom": 19, "magnetic_order": "none"}, "notes_on_the_results": {"notes": ["The bands are r²SCAN's, corrected by a fit to HSE06's own levels at 59 k-points. Near the edges the fit misses a point that is left out of it by about 2 meV, on average.", "The bands have a gap of 0.24 eV, against a gap of 0.12 eV in r²SCAN with spin–orbit coupling.", "Within 0.3 eV of their bottom, the conduction bands have minima at the zone-boundary point k = (0, 0, 1.5) (one valley). Here k is in the reciprocal axes of the conventional cell. Valleys with a barrier of under 15 meV between them count as one. Where two bands cross, the interpolation can make the crossing look like a valley.", "The sums count the calculated bands' states within 1.2 eV of the band edges, with BoltzTraP2's limit on the Fermi function's argument (fd._FD_XMAX) set to 60. For the second set, our script finds the mean squared velocity at each energy in bins of 0.005 meV, on up to eight randomly shifted k-meshes.", "BoltzTraP2 interpolated the bands from 503 k-points that symmetry leaves distinct, and misses further points near the edges by about 1 meV. As a check, the sums were repeated with those further points in the interpolation, and on a coarser mesh of the interpolated bands, each time with other random shifts. That changes the given tables of Seebeck coefficients and conductivities by 1% or less, with a coefficient's size taken as at least 86 μV/K and at most 500.", "The undoped crystal's own electrons and holes change the coefficient by 10 μV/K or more up to 10¹⁸ per cm³ at 600 K and up to 10¹⁹ at 900 K, and the second set's often at heavier doping and lower temperature too. Those values hang on the gap, and on giving electrons and holes the same relaxation time.", "A null Seebeck coefficient at one doping is where the Fermi level would lie over 0.5 eV beyond the gap, which wasn't calculated.", "The highest power factor is sought among the dopings of 10¹⁷ to 10²¹ per cm³ that give the coefficient the carriers' own sign, and leave the Fermi level within 0.5 eV of the gap. At 300, 600 and 900 K it is still rising at one of those limits. At 300 and 600 K its coefficient is under 100 μV/K in size, so the carriers' own conduction of heat would leave a poor thermoelectric.", "The remaining notes are on the crystal's structure and ground state.", "The crystal lies 19 meV per atom above another structure of this formula, one from the Materials Project in space group C2, whose strongest bonds, judged by their lengths, form chains.", "In r²SCAN+rVV10, a gap as narrow as this crystal's is often half the real one, or less."]}, "run_times": {"this_property": ["r²SCAN single point, 2 runs (3 atoms): 6 s (108 k-points) and 6 s (500 k-points) on 4 vCPUs (AMD EPYC).", "r²SCAN single point with band energies, 4 runs (3 atoms, 256 k-points): from 5 s (bands at 15 k-points) to 9 s (bands at 156 k-points) on 4 vCPUs (AMD EPYC), summing to 25 s.", "r²SCAN+SOC single point with band energies, 5 runs (3 atoms, 256 k-points): from 9 s (bands at 12 k-points) to 13 s (bands at 21 k-points) on 4 vCPUs (AMD EPYC), summing to 56 s.", "r²SCAN+SOC single point with band energies, 3 runs (3 atoms, 256 k-points): from 7 s (bands at 133 k-points) to 15 s (bands at 212 k-points) on 16 vCPUs (AMD EPYC), summing to 31 s.", "Gaussian-process model of a hybrid's correction to the bands, 3 runs: 1 s each on 4 vCPUs (AMD EPYC), summing to 3 s.", "HSE06+SOC single point with band energies, 2 runs (3 atoms, 108 k-points, light settings): 45 s (bands at 19 k-points) and 50 s (bands at 24 k-points) on 16 vCPUs (AMD EPYC).", "BoltzTraP2, band interpolation and Boltzmann transport, 3 runs (3 atoms, 4 bands): from 42 s (539 irreducible k-points) to 50 s (503 irreducible k-points) on 4 vCPUs (AMD EPYC), summing to 2.2 min.", "BoltzTraP2, band interpolation and search for valleys (3 atoms, 4 bands, 503 irreducible k-points): 21 s on 4 vCPUs (AMD EPYC).", "Together these used 50 vCPU-minutes."]}}